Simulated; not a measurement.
{"formula": "MnPd7As2Te2", "space_group": "I4/mmm", "property": "orbital make-up of the electronic states", "method": {"name": "r²SCAN, with Löwdin's projections of the states", "program": "our DFT code", "known_error": "In our tests on 61 crystals, our DFT code and VASP agreed within 0.05 eV on a centre and 1 point on a share nine times in ten, but another choice of orbitals often changes a share by 10 to 60% of itself, and typically moves a centre by 0.1 eV, or by 0.3 for an early metal's d and 0.7 for a metal's p."}, "notes": ["Our DFT code projects the states on free atoms' orbitals, made orthogonal by Löwdin's method, and our own script averages over energy, so counts and shares are approximate.", "A shell's centre is the mean energy of the middle 80% of its filled states, over all its element's atoms, and its marks are the means around their 10% and 90% points. Its count includes its share of the bonds, so a formally empty shell has one too.", "Energies are from the Fermi level, and states are counted down to −12 eV, or −17 for As 4s, As 4p, Te 5s and Te 5p. A shell may have gaps between its marks, so its centre is a mean and needn't be a level. Weight in a distant band can pull a mark far out, and the centre too.", "Densities of states are of both spins, and are converged to about 5%, except beside narrow peaks and in dips. Those at the Fermi level are averaged over about 0.1 eV, so beside a steep edge they take in its tail.", "The rest of the states lies in shells that aren't named, such as most elements' outer s, or in no orbital, as between the atoms. Most metals' empty p shells aren't projected on, so their neighbours' counts and shares take in part of that weight.", "These states are calculated without spin–orbit coupling, which would split Te 5p.", "The remaining notes are on the crystal's structure and ground state.", "r²SCAN can give a metal moments that are too large, or that the real one lacks, and can choose the wrong order."], "caution": "The crystal's structure or ground state is in some doubt; see the notes after the results.", "values": {"filled_shells": {"Mn 3d": {"electrons_per_atom": 5.4, "centre_eV": -2.98, "lower_mark_eV": -4.7, "upper_mark_eV": -1.2}, "Pd 4d": {"electrons_per_atom": 9.2, "centre_eV": -3.23, "lower_mark_eV": -5.1, "upper_mark_eV": -1.4}, "As 4s": {"electrons_per_atom": 1.7, "centre_eV": -11.42, "lower_mark_eV": -12.3, "upper_mark_eV": -4.6}, "As 4p": {"electrons_per_atom": 3.4, "centre_eV": -3.82, "lower_mark_eV": -5.9, "upper_mark_eV": -0.8}, "Te 5s": {"electrons_per_atom": 1.8, "centre_eV": -11.61, "lower_mark_eV": -12.6, "upper_mark_eV": -6.3}, "Te 5p": {"electrons_per_atom": 4.1, "centre_eV": -3.41, "lower_mark_eV": -5.7, "upper_mark_eV": -0.7}}, "states_at_the_fermi_level_per_eV_per_atom": 0.38, "mean_states_per_eV_per_atom_in_ranges_from_the_fermi_level": {"−1.5 to 0 eV": 0.68, "−0.3 to 0 eV": 0.39, "0 to 0.3 eV": 0.37, "0 to 1.5 eV": 0.44}, "shares_at_the_fermi_level_percent": {"Pd 4d": 33, "Te 5p": 23, "As 4p": 18, "Mn 3d": 4, "As 4s": 1, "Te 5s": 1, "the rest": 19}, "states_at_the_fermi_level_per_eV_per_atom_of_its_element": {"Mn 3d": 0.18, "Pd 4d": 0.21, "As 4s": 0.034, "As 4p": 0.42, "Te 5s": 0.026, "Te 5p": 0.51}}, "structure": {"cell": {"a": 3.934, "c": 29.289}, "sites": [["Mn", "2a", 0, 0, 0], ["Pd", "2b", 0, 0, 0.5], ["Pd", "4e", 0, 0, 0.2997], ["Pd", "8g", 0, 0.5, 0.0676], ["As", "4e", 0, 0, 0.3829], ["Te", "4e", 0, 0, 0.2073]], "relaxed_in": "r²SCAN", "starting_structure": "a calculated one from the Alexandria database"}, "ground_state": {"method": "r²SCAN", "program": "our DFT code", "energy_above_hull_meV_per_atom": 45, "magnetic_order": "ferromagnetic", "kind_of_order_is_decided_in_this_method": false}, "notes_on_the_results": {"notes": ["Within 1.5 eV of the Fermi level the density of states, per eV and atom and averaged over about 0.1 eV, is highest (1.45) at the lower end of that range. Within 1.5 eV of the Fermi level it is lowest (0.35) at +0.60 eV.", "The remaining notes are on the crystal's structure and ground state.", "The magnetic order is undecided, since the lowest states are too close to rank with confidence."]}, "run_times": {"this_property": ["Our DFT code, r²SCAN single point with density of states (12 atoms, 9×9×9 k-mesh, 17×17×17 k-mesh for the density of states, spin-polarised): 2.1 min on 16 vCPUs (AMD EPYC)."]}}